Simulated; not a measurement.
{"formula": "Ag3VS4", "space_group": "P-43m", "property": "second-order optical susceptibility", "method": {"name": "r²SCAN perturbation theory to third order, for the electrons at low frequency with the ions held, on the structure from r²SCAN+rVV10", "program": "The DFT code, with our own scripts for the figures over directions", "known_error": "In our tests on CdTe, ZnGeP₂, GaAs and ZnO, whose gaps in r²SCAN are under 1.5 eV, the largest entries were 1.2, 1.2, 1.35 and 3.2 times those measured with infrared light (ZnO's by Zu et al., arXiv:2304.14532), and a smaller entry was far rougher."}, "notes": ["The response has local fields but no excitons, and keeps r²SCAN's own gap, which is about 0.9 eV on its k-mesh, though a mesh can miss the band edges.", "d is half of χ⁽²⁾, in Voigt's notation with x, y and z along a, b and c. Symmetry, and Kleinman's at low frequency, gives the entries that aren't listed, and all change sign in the inverted crystal.", "A powder's d is Kurtz and Perry's root mean square over orientations, which ignores phase matching. The largest d is a size, without its sign.", "A direction in square brackets is a lattice vector's.", "The remaining notes are on the crystal's structure and ground state.", "r²SCAN+rVV10 puts Cu's and Ag's filled d levels too high, so such a compound's gap is typically 0.6 to 1.1 eV too narrow, and can close."], "structure": {"cell": {"a": 5.922}, "sites": [["Ag", "3c", 0, 0.5, 0.5], ["V", "1b", 0.5, 0.5, 0.5], ["S", "4e", 0.2817, 0.2817, 0.2817]], "relaxed_in": "r²SCAN+rVV10", "starting_structure": "a calculated one, made by putting other elements into a structure from the Materials Project or the Crystallography Open Database and relaxing it with the learned potential PET-OMat"}, "values": {"powder_d_pm_per_V": 1.91, "largest_d_with_pump_and_harmonic_polarised_alike_pm_per_V": 2.61, "light_polarised_for_that_d": "along [111]", "d_pm_per_V": {"d14": 2.26}, "refractive_index": 2.34, "miller_ratio_pm_per_V": 0.021}, "ground_state": {"method": "r²SCAN+rVV10", "program": "dft", "energy_above_hull_meV_per_atom": 58, "magnetic_order": "none"}, "notes_on_the_results": {"notes": ["Miller's ratio is the powder's d over the cube of the mean linear susceptibility. The run bounds its own numerical error at 0.01 pm/V in an entry of d.", "The remaining notes are on the crystal's structure and ground state.", "The crystal lies 58 meV per atom above another structure of this formula, one from our own calculations in space group Pmn2_1."]}, "run_times": {"this_property": ["r²SCAN DFPT Raman tensors and χ⁽²⁾ with their ground state (8 atoms, 4×4×4 k-mesh, 5×5×5 k-mesh for the density and further k-points of its own for the field's response): 39 s on 16 vCPUs (Intel Xeon)."]}}